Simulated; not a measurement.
{"property": "capture of carriers at a defect's level", "host": "β-Si₃N₄", "formula": "Si3N4", "space_group": "P6_3/m", "defect": "Mg on a site of Si next to an interstitial O", "symbol": "Mg_Si–O_i", "level": "(+1/0)", "method": "Every value is calculated by DFT, and not measured, in our plane-wave PAW DFT code. Each is under its method's name: the screened hybrid HSE06; DD-r²SCAN, which is r²SCAN with a share of 1/ε∞ = 0.248 of unscreened exact exchange; the middle-range hybrid HISS; or plain r²SCAN, whose gap is too narrow. The cell has 168 sites, on r²SCAN's lattice, with one mean-value k-point and smooth cutoffs centred on 510 eV (HSE06 and HISS) and 540 eV (DD-r²SCAN and r²SCAN). Each charge's start came from a search of many sites, shapes and spins in r²SCAN and HSE06, on an earlier build. HSE06 relaxed those starts. To find two states that a downhill path joins, one charge's structure is then given the other charge and relaxed. Each method relaxed both states at those spins, and followed each along the line through the minima, with closed shells kept unpolarised. Lower electronic states were searched for at both minima's structures, and not at the other points. The points take a looser SCF tolerance than the default, which moved a test's energy by under 0.2 meV. Where the carrier leaves its orbital on the defect, the difference of the two curves is extended as a straight line. Levels have Kumagai and Oba's correction (Phys. Rev. B 89, 195205), and count from that method's own band edges. The ions beyond the cell are added, as a second vibration that a point charge displaces, to the relaxation energies, Huang–Rhys factors, light, barriers and cross-sections. Cross-sections follow Alkauskas, Yan and Van de Walle (Phys. Rev. B 90, 075202), on each method's anharmonic curves. All take HSE06's electron–phonon coupling with the bands within 26 meV of the edge, uncorrected for the cell's charge, and a point charge's Sommerfeld factor at HSE06's harmonic mean mass. That analysis is by our own code. There is no spin–orbit coupling, dispersion term, vibrational entropy or narrowing of the gap by vibrations.", "lab_check": {"result": "This kind missed most of the marks that were set before it was compared with measurements. Only its levels passed. The figures are HSE06's, mostly for Si, Ge and GaN, and no gate oxide or silicon nitride was checked.", "levels": "Passed in HSE06 and DD-r²SCAN, and missed in the other two. 55 of 57 were found, and missed by 0.13 eV on average (10% of the gap), and by up to 0.67. DD-r²SCAN's missed by 0.13, HISS's by 0.18 and r²SCAN's by 0.28. Differences within a host missed by 0.14 eV, which is 90% of their mean size, though those over 0.2 eV had the right sign in 93% of pairs. The only three in oxides (Ga₂O₃ and ZnO) were all about 0.4 eV too shallow (34 to 71% of their depth). HSE06's gaps of GaN and AlN are 8% too narrow, and the other hybrids' 5 to 16% too wide. Oxides' gaps may be further off.", "relaxation_energies": "Missed. 20 were too large by 0.17 eV on average (53% of the measured mean), as an offset and not a factor, and the other hybrids' were larger still. In GaN about 0.07 eV of that comes from how the measured ones are defined. Changes within a host were good to 28%, and those over 0.1 eV had the right sign in 96% of pairs. Ten phonon energies were 37% too low, largely as they leave out the ions beyond the cell.", "light": "Missed. All 16 energies were too low, by 0.45 eV on average (17%; DD-r²SCAN's missed by 12% and HISS's by 11%) and by up to 1.3 in ZnO, though changes over 0.2 eV within a host all had the right sign. Ten widths in GaN were within 11% on average, but their order was unreliable.", "cross_sections": "Missed badly. 30 of 44 got a value. The 16 that release under three times their relaxation energy were off by a median factor of 10, and by up to 10⁵. The other 14 were off by a median factor of about 6,000, and by up to 10¹⁰ or more, nearly all too low, as were all 7 at attractive centres.", "barriers": "Missed. The cross-sections' own had a value for only 11, which missed by 0.02 eV on average, or as much as their size. Of the 16 classical barriers on the curves, 8 were under 0.1 eV, and the rest were 0.12 to 2.3 eV. So a high barrier or a small cross-section here doesn't show that the real capture is slow."}, "known_error": "A random sample, of 69 levels of 25 defects, was repeated in HSE06 in a cell about twice as large, at one k-point. In gaps over 2 eV the levels moved by 0.3% of the gap on average, the relaxation energies by 1.5% of their mean and the barriers by 5% of theirs. In narrower gaps those were 1.3%, 7% and 27%, the last mostly in a few cases. Cross-sections typically moved under twofold, but at worst by over 10⁵ (in Ge). By the later, fuller set of those repeats, about one in nine distances between the minima, and one in seven Huang–Rhys factors, moved by 10% or more. Searching 26 crossings in all coordinates changed their barriers by about 20% of their mean, and lowered 5 by over 0.1 eV. In a small cell, VASP's HSE06 repeated 172 sums of the two relaxation energies to 0.3% of their mean in the wider gaps, and to 0.5% in the narrower. In one more it ended in another electronic state, and was 55% higher. A barrier that rests on an extended curve is rough. Searching 61 defects again, with three times the random moves, found a lower state at 7 of their 183 stable charges (4%).", "definitions": "Q is the mass-weighted distance along the straight line from the higher charge's minimum (x = 0) to the lower's (x = 1). A charge's relaxation energy is its energy at the other's structure above its own minimum. Its phonon energy is from the cell's curvature along Q about that minimum, and its Huang–Rhys factor counts the phonons in its relaxation. A barrier on the curves is the least classical energy at which the two states meet, with the carrier at its band's edge. Tunnelling or a crossing off the line can make a real activation energy far lower, and a repulsive centre's field adds to it. Marcus's is (released − λ)²/4λ, for the mean relaxation energy λ, where the two are within twofold. A capture is inverted if it releases more than the final charge's relaxation energy. Light's energies are vertical ones, between the level and that band's edge. They're given where they lie in the gap and both charges keep the carrier on the defect, and don't show that it glows. A width is at half height, for a Gaussian. It takes one vibration along the line for all those in the cell, and so is narrower than they would give wherever soft and stiff ones both take part. A cross-section is for direct capture by many phonons alone, into one final structure, and is the coefficient over √(3kT/m), with the density-of-states mass. It leaves out capture through excited or hydrogen-like states, other vibrations, Auger capture and light, so a real one can be far larger. The carrier is taken to be in its band, though many oxides trap holes by themselves. A host's atom between the sites, with an empty site beside it, has sometimes just swung aside by about 1 Å, with its bonds whole. A small v is a vacancy.", "notes_with_values_in_HSE06_unless_they_name_another_method": ["Some of these results are doubtful; see the notes after them."], "band_gap_eV": {"HSE06": 5.77, "DD-r²SCAN": 6.95, "HISS": 6.62, "r²SCAN": 4.99}, "level_above_valence_band_eV": {"HSE06": 0.19, "DD-r²SCAN": 0.81, "HISS": 0.66, "r²SCAN": -0.1}, "distance_between_the_minima_u½Å": {"HSE06": 1.35, "DD-r²SCAN": 1.59, "HISS": 1.83, "r²SCAN": 1.71}, "longest_move_of_an_atom_Å": {"HSE06": 0.13, "DD-r²SCAN": 0.15, "HISS": 0.18, "r²SCAN": 0.23}, "part_of_each_relaxation_energy_from_ions_beyond_the_cell_eV": 0.21, "states": [{"charge": 1, "net_spin_μB": 1, "structure_in_HSE06": "One Mg lies between the sites, with 4 N at 1.93 to 2.30 Å and 1 O at 2.10 Å. One O lies 0.71 Å from a 4-fold site of Si, with 1 N at 1.24 Å and 1 Mg at 2.10 Å. Those two atoms are 2.10 Å apart.", "relaxation_is_a_rough_one_from_an_extended_curve_in": "HSE06 and r²SCAN", "relaxation_energy_eV": {"HSE06": 0.53, "DD-r²SCAN": 0.77, "HISS": 0.91, "r²SCAN": 0.54}, "phonon_energy_meV": {"HSE06": 42, "DD-r²SCAN": 48, "HISS": 49, "r²SCAN": 28}, "Huang_Rhys_factor": {"HSE06": 9.3, "DD-r²SCAN": 13.0, "HISS": 16.0, "r²SCAN": 14.0}}, {"charge": 0, "net_spin_μB": 0, "structure_in_HSE06": "One Mg lies between the sites, with 4 N at 1.93 to 2.34 Å and 1 O at 2.08 Å. One O lies 0.80 Å from a 4-fold site of Si, with 1 N at 1.21 Å and 1 Mg at 2.08 Å. Those two atoms are 2.08 Å apart.", "relaxation_energy_eV": {"HSE06": 0.68, "DD-r²SCAN": 0.92, "HISS": 1.12, "r²SCAN": 0.65}, "phonon_energy_meV": {"HSE06": 47, "DD-r²SCAN": 51, "HISS": 51, "r²SCAN": 37}, "Huang_Rhys_factor": {"HSE06": 11.0, "DD-r²SCAN": 16.0, "HISS": 19.0, "r²SCAN": 14.0}}], "electron_capture": {"reaction": "Mg_Si–O_i(+1) + e⁻ → Mg_Si–O_i(0)", "centre": "attractive", "energy_released_eV": {"HSE06": 5.58, "DD-r²SCAN": 6.15, "HISS": 5.96, "r²SCAN": 5.09}, "barrier_rests_on_an_extended_curve_in": "r²SCAN", "barrier_on_the_curves_eV": {"HSE06": "over 2.5", "DD-r²SCAN": "over 2.5", "HISS": "over 2.5", "r²SCAN": "over 2.5"}, "Marcus's_barrier_eV": {"HSE06": "over 2.5", "DD-r²SCAN": "over 2.5", "HISS": "over 2.5", "r²SCAN": "over 2.5"}, "emitted_light_eV": {"HSE06": 4.91, "DD-r²SCAN": 5.22, "HISS": 4.84, "r²SCAN": 4.44}, "its_width_at_0_K_eV": {"HSE06": 0.53, "DD-r²SCAN": 0.58, "HISS": 0.6, "r²SCAN": 0.51}, "absorbed_light_that_frees_the_carrier_eV": {"DD-r²SCAN": 6.91}, "doubts_on_the_cross_section": "In HSE06 the capture releases over three times its relaxation energy, where one vibration gives far too little, and other routes usually take over. An attractive centre often captures much faster through its hydrogen-like states.", "direct_multiphonon_cross_section_at_300_K_cm²": {"HSE06": "under 1e-24", "DD-r²SCAN": "under 1e-24", "HISS": "under 1e-24", "r²SCAN": "under 1e-24"}, "in_HSE06": {"coupling_eV_per_u½Å": 0.0089, "coupling_taken_at": "Mg_Si–O_i(+1)", "Sommerfeld_factor_at_300_K": 14.0}}, "hole_capture": {"reaction": "Mg_Si–O_i(0) + h⁺ → Mg_Si–O_i(+1)", "centre": "neutral", "energy_released_eV": {"HSE06": 0.19, "DD-r²SCAN": 0.81, "HISS": 0.66, "r²SCAN": -0.1}, "barrier_rests_on_an_extended_curve_in": "DD-r²SCAN and r²SCAN", "barrier_on_the_curves_eV": {"HSE06": 0.07, "DD-r²SCAN": 0.0, "HISS": 0.03}, "Marcus's_barrier_eV": {"HSE06": 0.07, "DD-r²SCAN": 0.0, "HISS": 0.03, "r²SCAN": 0.2}, "absorbed_light_that_frees_the_carrier_eV": {"HSE06": 0.86, "DD-r²SCAN": 1.73, "HISS": 1.78, "r²SCAN": 0.55}, "direct_multiphonon_cross_section_at_300_K_cm²": {"HSE06": 3.7e-15, "DD-r²SCAN": 3.7e-14, "HISS": 2.4e-14, "r²SCAN": 1.4e-17}, "its_range_among_the_hybrids_in_decades": 1.0, "in_HSE06": {"coupling_eV_per_u½Å": 0.073, "coupling_taken_at": "Mg_Si–O_i(+1)", "Sommerfeld_factor_at_300_K": 1.0, "coefficient_at_300_K_cm³_per_s": 4.3e-08, "cross_section_cm²": {"150 K": 4.7e-15, "450 K": 3.5e-15}, "its_activation_energy_near_300_K_eV": -0.01}}, "agreement_between_methods": {"the_level_lies": {"in the gap's lower half": "HSE06, DD-r²SCAN and HISS", "outside the gap": "r²SCAN"}, "the_lower_barrier_on_the_curves_is": {"the hole's": "HSE06, DD-r²SCAN, HISS and r²SCAN"}, "the_electron's_capture_is": {"inverted": "HSE06, DD-r²SCAN, HISS and r²SCAN"}, "the_hole's_capture_is": {"not inverted": "HSE06, HISS and r²SCAN", "inverted": "DD-r²SCAN"}, "range_of_λ_among_the_hybrids_as_percent_of_its_mean": 50}, "atoms_in_HSE06": {"orbital_that_takes_the_carrier": "By Löwdin's projections at x = 0.5 and one k-point, which can make like atoms differ, it has 30% on N4 (mostly p), 28% on N3 (mostly p), 7% on N5 (mostly p) and 6% on N6 (mostly p), and 6% on the half of the atoms that is furthest from the defect.", "bonds_and_near_distances_that_change_most_Å_from_+1_to_0": ["N4–Mg1 2.024 → 1.973", "N4–Si2 1.712 → 1.662", "N3–Si1 1.710 → 1.662", "Si3–N4 1.701 → 1.653", "N3–Mg1 2.021 → 1.973", "N3–Si4 1.699 → 1.652"], "columns": "atom | place at x = 0, in Å from the defect's middle | move to x = 1, in Å | moments at x = 0 and 1, in μB | Bader charges likewise", "nearest_atoms": ["Mg1 | -0.96 0.42 0.00 | 0.12 -0.03 0.00 | 0.02 0.00 | 1.72 1.71", "O1 | 0.96 -0.42 0.00 | 0.08 -0.09 0.00 | -0.06 0.00 | -0.51 -0.46", "N1 | 1.80 -1.33 0.00 | 0.05 -0.07 0.00 | -0.24 0.00 | -0.83 -0.74", "N2 | -1.34 -1.47 0.00 | 0.00 -0.01 0.00 | 0.01 0.00 | -2.36 -2.38", "N3 | 0.10 0.77 1.69 | 0.04 0.00 -0.01 | 0.46 0.00 | -1.89 -2.25", "N4 | 0.10 0.77 -1.69 | 0.04 -0.01 0.02 | 0.47 0.00 | -1.88 -2.25", "Si1 | 0.11 2.47 1.52 | -0.02 -0.05 0.02 | 0.03 0.00 | 3.19 3.19", "Si2 | 0.11 2.47 -1.51 | -0.02 -0.06 -0.02 | 0.03 0.00 | 3.19 3.19", "Si3 | 0.22 -0.35 -2.96 | -0.01 0.04 0.04 | 0.03 0.00 | 3.20 3.20", "Si4 | 0.22 -0.35 2.96 | -0.01 0.04 -0.04 | 0.03 0.00 | 3.20 3.20", "N5 | -0.78 2.86 -2.94 | 0.01 0.06 -0.02 | 0.09 0.00 | -2.33 -2.39", "N6 | -0.78 2.86 2.94 | 0.01 0.06 0.02 | 0.08 0.00 | -2.33 -2.39"]}, "curves_in_HSE06": {"columns": "x | Q in u½Å | the cell's energy in eV above its own minimum, of Mg_Si–O_i(+1) | of Mg_Si–O_i(0). Brackets mark a point that the curve leaves out, as one charge's electrons are changing their state there or before it, and a dash one that wasn't obtained.", "points": ["-2.49 | -3.35 | 2.594 | 5.278", "-1.83 | -2.46 | 1.399 | 3.543", "-1.21 | -1.63 | 0.606 | 2.206", "-0.61 | -0.83 | 0.153 | 1.200", "0.00 | 0.00 | 0.000 | 0.471", "0.25 | 0.34 | 0.023 | 0.267", "0.50 | 0.67 | 0.090 | 0.120", "0.75 | 1.01 | 0.188 | 0.030", "1.00 | 1.35 | (0.289) | 0.000", "1.54 | 2.07 | (0.509) | 0.145", "2.09 | 2.82 | (0.980) | 0.609", "2.64 | 3.56 | – | 1.409", "3.21 | 4.32 | – | 2.609"]}, "host_crystal": {"primitive_cell_Å": ["0.0000 0.0000 -2.9061", "3.8027 -6.5865 0.0000", "-7.6055 0.0000 0.0000"], "supercell_matrix": [[0, 2, 1], [0, 1, -1], [-4, -1, 0]], "nearest_image_Å": 13.2, "means_over_directions_in_r²SCAN": {"optical_permittivity": 4.02, "static_permittivity": 7.75, "mean_longitudinal_optical_phonon_meV": 130}, "masses_of_one_band_and_valley_in_HSE06": {"electron": {"density_of_states": 0.71, "harmonic_mean": 0.47}, "hole": {"density_of_states": 1.0, "harmonic_mean": 0.96}}}, "notes_on_the_results": {"notes_with_values_in_HSE06_unless_they_name_another_method": ["This Mg_Si–O_i(+1) lies 0.12 eV above the lowest that was found at that charge, and so is metastable. The level between the two charges' lowest states is at 0.31 eV from the valence band's edge.", "In Mg_Si–O_i(+1), Mg has left its site.", "The search for starts, in HSE06 or r²SCAN, met a state a little under its own lowest Mg_Si–O_i(+1), at this charge or another, in which the host had rearranged further or another defect had formed. That state wasn't taken as a start.", "In Mg_Si–O_i(0), Mg has left its site.", "The search for starts, in HSE06 or r²SCAN, met a state well under its own lowest Mg_Si–O_i(0), at this charge or another, in which the host had rearranged further or another defect had formed. That state wasn't taken as a start.", "In the search for starts Mg_Si–O_i(0) had another spin within 0.1 eV, so its spin is undecided.", "In DD-r²SCAN and HISS a second electron changes its orbital between the two states, so a real capture probably passes through an excited state.", "In r²SCAN the level lies outside the gap, so one of the two charges would give up its carrier to a band."]}, "run_times": ["HSE06 relaxation and search for lower electronic states in our DFT code, 4 runs (169 atoms): 20 to 29 s each on one H100.", "HSE06 in our DFT code: both charges' relaxations, the points of both curves, and the searches for lower electronic states (169 atoms): 152 s on one H100.", "HSE06 relaxation of the perfect supercell, and band edges in the primitive cell, in our DFT code (168 atoms): 12 s on one H200.", "HSE06 electron–phonon couplings with the band edges in our DFT code (169 atoms): 108 s on one H100.", "DD-r²SCAN in our DFT code: both charges' relaxations, the points of both curves, and the searches for lower electronic states (169 atoms): 281 s on one H100.", "DD-r²SCAN relaxation of the perfect supercell, and band edges in the primitive cell, in our DFT code (168 atoms): 16 s on one H200.", "HISS in our DFT code: both charges' relaxations, the points of both curves, and the searches for lower electronic states (169 atoms): 334 s on one H100.", "HISS relaxation of the perfect supercell, and band edges in the primitive cell, in our DFT code (168 atoms): 27 s on one H200.", "r²SCAN in our DFT code: both charges' relaxations, the points of both curves, and the searches for lower electronic states (169 atoms): 941 s on 32 vCPUs (AMD EPYC 9755).", "r²SCAN relaxation of the perfect supercell, and band edges in the primitive cell, in our DFT code (168 atoms): 9 s on 32 vCPUs (AMD EPYC)."]}